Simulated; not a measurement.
{"formula": "CeU2S5", "space_group": "Pna2_1", "property": "Bader charges", "method": {"name": "r²SCAN, with Bader's analysis of the density", "program": "our DFT code", "known_error": "In our tests on over 100 crystals, our DFT code's and VASP's mean charges of an element differed by 0.01 e in the median, and by about 0.3 e at most, in perchlorates, where our DFT code's match a calculation with all the electrons."}, "notes": ["Sites are numbered by element in the order of the structure's list, and are given only where an element's atoms differ by 0.05 e or more.", "A Bader charge is not an oxidation state: in a salt it's usually smaller, and in an alloy it also counts how the atoms share the space.", "Our own script averages the atoms' charges, and gives any maximum of the density on a bond between two like atoms of a non-metal or metalloid to those atoms.", "The values leave out spin–orbit coupling.", "The remaining notes are on the crystal's structure and ground state.", "r²SCAN leaves the 4f electron of trivalent Ce at the Fermi level, which can make an insulator a metal. A partly filled 4f shell has several states in r²SCAN, and a calculation can end in one that is up to 0.1 eV per atom above the lowest.", "A partly filled 5f shell has several states in r²SCAN, and a calculation can end in one that is up to 0.1 eV per atom above the lowest, with another gap and another ranking of the magnetic orders.", "The ground state's moments on uranium are the spins alone, without the orbital moments that spin–orbit coupling brings. The real moments on uranium, and their order, may be quite different, or they may vanish.", "r²SCAN puts the filled 5f levels of uranium too high and the empty ones too low, so the real gap may be much wider than r²SCAN's.", "r²SCAN can choose the wrong magnetic order, or give one to a crystal that really has none."], "caution": "The crystal's structure or ground state is in some doubt; see the notes after the results.", "structure": {"cell": {"a": 11.945, "b": 7.511, "c": 8.119}, "sites": [["Ce", "4a", 0.1763, 0.0241, 0], ["U", "4a", 0.009, 0.5723, 0.2455], ["U", "4a", 0.178, 0.0191, 0.4976], ["S", "4a", 0.0006, 0.9563, 0.2458], ["S", "4a", 0.0949, 0.6655, 0.5403], ["S", "4a", 0.0992, 0.6579, 0.9568], ["S", "4a", 0.1868, 0.3305, 0.2459], ["S", "4a", 0.215, 0.3025, 0.7464]], "relaxed_in": "r²SCAN", "starting_structure": "a calculated one from the Materials Project"}, "values": {"mean_charges_e": {"Ce": 1.87, "U": 2.04, "S": -1.19}, "charges_of_unlike_sites_e": {"U1": 2.1, "U2": 1.98, "S1": -1.23, "S2": -1.13, "S3": -1.12, "S4": -1.22, "S5": -1.24}, "mean_basin_volumes_Å3": {"Ce": 19.5, "U": 19.9, "S": 24.6}}, "ground_state": {"method": "r²SCAN", "program": "our DFT code", "energy_above_hull_meV_per_atom": 0, "magnetic_order": "ferromagnetic"}, "notes_on_the_results": {"notes": ["The remaining notes are on the crystal's structure and ground state.", "The ground state's band edges weren't searched for again with spin–orbit coupling, so its gap with that may be too wide."]}, "run_times": {"this_property": ["Our DFT code, r²SCAN single point with Bader charges (32 atoms, 72 k-points, spin-polarised): 2.0 h on 16 vCPUs (Intel Xeon)."]}}